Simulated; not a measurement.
{"formula": "RuAs2", "space_group": "Pnnm", "property": "relaxed structure and ground state", "method": {"name": "PBE+D3", "program": "dft", "in_general": "The crystal is relaxed with density functional theory in a plane-wave PAW code, using PBE+D3, with spin. That is PBE, a GGA functional, with the D3(BJ) correction for dispersion forces. DFT starts from a learned potential's guess (PET-MAD or PET-OMat) where that lies near the starting structure, and from the starting structure too where the guess goes far. A few collinear magnetic orders are tried wherever a moment survives, and the relaxation keeps the starting symmetry unless such an order lowers it. All this is at 0 K, for perfectly ordered crystals, without zero-point energy, spin–orbit coupling or a Hubbard U."}, "structure": {"cell": {"a": 5.436, "b": 6.181, "c": 2.967}, "sites": [["Ru", "2a", 0, 0, 0], ["As", "4g", 0.1698, 0.3653, 0]], "relaxed_in": "PBE+D3", "starting_structure": "a measured one from the Crystallography Open Database", "before_relaxation": {"space_group": "Pnnm", "cell": {"a": 5.428, "b": 6.183, "c": 2.968}, "sites": [["Ru", "2a", 0, 0, 0], ["As", "4g", 0.17, 0.3666, 0]]}}, "values": {"volume_Å3_per_atom": 16.62, "density_g_per_cm3": 8.36, "formation_energy_eV_per_atom": -0.422, "band_gap_eV": 0.44, "least_direct_gap_eV": 0.82, "magnetic_order": "none"}, "measured": ["Measured at an unlisted temperature: a = 5.428 Å, b = 6.183 Å and c = 2.968 Å (Acta Chemica Scandinavica A 31, 253, 1977; COD 9009914). The relaxed volume is 0.1% larger. In the measured cell, the relaxed fractional coordinates put every atom within 0.01 Å of its measured place."], "notes_on_the_results": {"notes": ["Relaxed RuAs₂: space group Pnnm, 6 atoms in the primitive cell, 16.62 Å³ per atom, 8.36 g/cm³", "Neighbours: Ru has 6 As (2 at 2.44 and 4 at 2.47 Å) and 2 Ru at 2.97 Å [RuAs₆ octahedron, angles 74 to 106°]. As has 3 Ru (1 at 2.44 and 2 at 2.47 Å) and 1 As at 2.49 Å.", "Formation energy: −0.422 eV per atom, from hcp Ru (space group P6_3/mmc) and grey As (space group R-3m).", "Magnetism: no moments survive from a start with parallel spins.", "Band gap (PBE+D3): 0.44 eV, indirect, from a point near k = (0.5, 0.5, 0.16) to a point near k = (0, 0, 0.25). The least direct gap is 0.82 eV, at a point near k = (0, 0.25, 0.26). Here k is in the reciprocal axes of the conventional cell."]}, "run_times": {"this_calculation": ["PBE+D3 single point, 3 runs (6 atoms): from 4 s (360 k-points) to 5 s (480 k-points) on 4 vCPUs (AMD EPYC), summing to 14 s.", "PBE+D3 relaxation (6 atoms, 168 k-points, 6 steps): 6 s on 4 vCPUs (AMD EPYC).", "PBE+D3 single point with band energies, 4 runs (6 atoms, 224 k-points): from 4 s (bands at 51 k-points) to 7 s (bands at 228 k-points) on 4 vCPUs (AMD EPYC), summing to 19 s.", "s-dftd3, D3 dispersion energies at several volumes (6 atoms): 1 s on 4 vCPUs (Intel Xeon).", "Together these used 2.7 vCPU-minutes."]}}